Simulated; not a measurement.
{"formula": "Mg2Cd3Se5", "space_group": "I-4m2", "property": "point defect", "of": {"defect": "interstitial Cd"}, "method": {"name": "HSE06 supercell at one k-point, with the atoms held where r²SCAN+rVV10 left them after a search in PBEsol, and corrected for its size", "program": "VASP 6.6.1, with our DFT code for the band gap and the permittivities, and pydefect 0.10.1 for the correction"}, "notes": ["Charges from +2 to 0 were calculated, in a supercell of 50 atoms whose images lie 9.6 Å apart. There, at one mean-value k-point, away from Γ, VASP relaxed seven defect structures with PBEsol, and then, with r²SCAN+rVV10, the best at each charge that the defect held. A relaxation stops, often at its first step in the second functional, once it is predicted to gain under 4 meV more in the first or 8 meV in the second, and that gain is counted. One that runs out of steps may have up to 50 meV left. The size correction (after Kumagai and Oba) uses a static permittivity of 8.2 to 8.4 by axis.", "Only its likeliest places were calculated, so a lower one may have been missed. Only the nearest neighbours are listed, so longer bonds may be left out.", "A shallow level's depth isn't the hybrid's own, since the model takes its mass and permittivity from the study in r²SCAN.", "The remaining notes are on the crystal's structure and ground state.", "The gap in r²SCAN+rVV10 is typically 20 to 30% too narrow, by our tests."], "caution": "Some of these results are doubtful; see the notes after them.", "values": {"host_band_gap_eV": 2.25, "stable_charges": [2, 1, 0], "further_charges_may_be_stable": true, "transition_levels": [{"charges": "+2/+1", "above_valence_band_eV": 2.12, "below_conduction_band_eV": 0.13, "kind": "shallow donor"}, {"charges": "+1/0", "above_valence_band_eV": 2.22, "below_conduction_band_eV": 0.03, "kind": "shallow donor"}]}, "structure": {"cell": {"a": 4.272, "c": 30.034}, "sites": [["Mg", "4e", 0, 0, 0.4008], ["Cd", "2a", 0, 0, 0], ["Cd", "4e", 0, 0, 0.1984], ["Se", "2c", 0, 0.5, 0.25], ["Se", "4f", 0, 0.5, 0.0518], ["Se", "4f", 0, 0.5, 0.6466]], "relaxed_in": "r²SCAN+rVV10", "starting_structure": "a calculated one, made by putting other elements into a structure from the Materials Project or the Crystallography Open Database and relaxing it with the learned potential PET-OMat"}, "ground_state": {"method": "r²SCAN+rVV10", "program": "our DFT code", "energy_above_hull_meV_per_atom": 12, "magnetic_order": "none"}, "notes_on_the_results": {"notes": ["VASP then ran HSE06 on three of the defect's structures and on the perfect cell, with the atoms held. Those are the states that were stable in r²SCAN or might become so, and the hybrid hasn't tested any other charge. The valence-band top is the perfect cell's highest level, moved by r²SCAN's step from its k-point to the true top, and the gap of 2.3 eV is HSE06's by our DFT code.", "As the Fermi level rises through the gap, the defect's charge goes from +2 to +1, then 0. (+2/+1) is shallow: no deeper state of its electron was found, and a hydrogen-like model with a calculated band mass of 0.16 free-electron masses binds it by roughly 0.13 eV. (+1/0) is shallow: no deeper state of its electron was found, and a hydrogen-like model with a calculated band mass of 0.16 free-electron masses binds it by roughly 0.032 eV. No negative state was found to be stable in the gap.", "Counting from the valence-band top, the study from r²SCAN+rVV10's energies, in the same gap, has (+2/+1) at 2.09 eV; (+1/0) at 2.22 eV.", "At a charge of +2, it has 4 Se at 2.62 Å, 4 Mg at 3.15 Å and 2 Cd at 3.17 Å.", "No run was made at a negative charge, since the search stops where PBEsol shows no level of the defect's own for more electrons, so such a state isn't ruled out."], "on_the_method": {"known_error": "This sort of defect wasn't checked systematically, but donors' levels deeper than 0.1 eV were 0.3 eV from measured ones on average, and anion vacancies' 0.5 eV."}}, "run_times": {"this_property": ["Our DFT code, r²SCAN single point, 2 runs (10 atoms): 13 s (49 k-points) and 19 s (144 k-points) on 4 vCPUs (AMD EPYC).", "Our DFT code, r²SCAN single point with band energies, 2 runs (10 atoms, 49 k-points): 12 s (bands at 3 k-points) and 20 s (bands at 33 k-points) on 4 vCPUs (AMD EPYC).", "Our DFT code, HSE06 single point (10 atoms, 49 k-points): 53 s on 16 vCPUs (AMD EPYC).", "Our DFT code, r²SCAN single point with band energies (10 atoms, 81 k-points, bands at 4 k-points): 10 s on 4 vCPUs (Intel Xeon 6975P-C).", "Our DFT code, r²SCAN DFPT Γ-point phonons, permittivity and Born charges with their ground state (10 atoms, 81 k-points, further k-points of its own for the field's response): 3.2 min on 4 vCPUs (Intel Xeon 6975P-C).", "pydefect, finite-size charge corrections, 9 runs: 2 s each on 4 vCPUs (AMD EPYC), summing to 18 s.", "Its runs, timed or not, include those on the perfect crystal, and the semilocal search for the defect's structures."]}}